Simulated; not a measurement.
{"step": "CH3C* → CH2C* + H*", "face": "hexagonal MoSi₂(10-11)", "about": "Part of a network of reactions for the thermal atomic layer deposition of MoSi2 on itself. The slab was cut from the crystal at rev-vdW-DF2's lattice (a = 4.612, c = 6.600 Å), and is 6.8 Å thick, with its lowest 45% of atoms held and Si outermost. In rev-vdW-DF2 it had the lowest surface energy, by only 0.7%, of 24 endings of 6 low-index faces that aren't polar, each in its smallest cell, at chemical potentials midway between those of the film's equilibria with its two neighbouring solids. In rev-vdW-DF2's tests of this slab with Cl, CO and an adatom, a finer k-mesh than the energies' moved an energy of adsorption by up to 0.02 eV (1.5%), a wider cell (where the site was the same) by 0.02 eV (1.3%), and more held layers by 0.03 eV (2.0%), where the percentages are of those energies' mean size. The solid MoSi2 of a cycle's reactions is the usual form, against which this one's static energy is +0.028 eV an atom in rev-vdW-DF2. The film is taken to be this form of the crystal, though it may grow in another, or be amorphous.", "method": "Plane-wave PAW DFT in our DFT code. rev-vdW-DF2 made the structures and vibrations, from starts that learned potentials proposed, and r²SCAN+rVV10, optB88-vdW and RPBE are single points on those structures. optB88-vdW is close kin to rev-vdW-DF2, so their agreement shows little, and RPBE has no dispersion, so it binds large fragments too weakly. A star marks what is adsorbed. Each fragment is alone in its cell on a clean face, where a film that grows is crowded and rough. Energies are electronic, with no zero-point energy unless they say so. The slab is Mo18Si42, with its lowest 27 atoms held, in a cell of 1.07 nm² by 22.5 Å, with a dipole correction. Its k-mesh is 2×2 shifted for structures and 3×3 for energies, which are extrapolated from a Gaussian smearing of 0.2 eV. Each energy had a search for lower electronic states. rev-vdW-DF2's also tested for a magnet, and the other methods have spin only where it found one. Wavenumbers are with the slab held still, so by the reduced mass the stretch of a bond to one of its atoms is too low, by up to about half where that atom is much the lighter. Reactants and products are each at their lowest found, and apart, from runs that aren't among those timed here. Atoms count as bonded within 1.22 times the sum of their covalent radii plus 0.1 Å, and hollows of different stacking aren't told apart.", "search": "The learned potential PET-MAD began 18 scans and 40 guesses with the bonds half made, and refined the lowest, which it also tried at 24 other places. Another learned potential climbed from 32 copies of the lowest tops. DFT tried 1 of the lowest paths, and a lower one may exist. Moves between sites and conformers are taken to be faster than the step. One calculator jumped between all these structures, which is the likely cause of any warning on its trajectory's energy.", "known_errors": ["Against 15 barriers of small molecules on Ru, Rh, Ir and NiAl, derived from measurements (three are those of functionals that match molecular beams, one of them RPBE), the mean absolute error was 0.41 eV (46% of the mean size) in rev-vdW-DF2, 0.50 (55%) in r²SCAN+rVV10, 0.35 (39%) in optB88-vdW and 0.16 (18%) in RPBE. On average rev-vdW-DF2 put the 7 from the gas 0.56 eV (77%) too low, the 5 splittings on the surface 0.29 eV (31%) too low and the 3 recombinations 0.28 eV (22%) too high. In rev-vdW-DF2, 29 differences between them of over 0.2 eV (0.87 on average) were 58% off, and 86% had the right sign. So rev-vdW-DF2 missed our pass mark (0.2 eV and 25%, with differences under 50% off and 85% right in sign). RPBE met it. Trends between faces are barely tested. No measured case had a halogen, a precursor or a large ligand, or was on Mo or a silicide.", "A random 162 steps were searched again on PET-MAD alone, about three times as hard and from another seed. In rev-vdW-DF2 its top was over 0.1 eV lower (about 14% of a typical barrier) in 24, and that much higher in 11. Only 10 of the lower ones were converged saddles that lead to the products, and those were at most 0.5 eV lower.", "As a test of the program alone, VASP made r²SCAN+rVV10 single points on the same structures for 1099 steps of smaller fragments without spin. Its barriers differed from our DFT code's by a mean 0.004 eV (0.6% of their mean size), and by at most 0.03."], "outcome": "The top is a saddle that was converged on DFT's forces, with a negative curvature along its mode. DFT relaxations from its two sides gave the structures before and after it. Those could stop at 0.05 eV/Å, so either may be a shelf and no true minimum.", "top_above_the_reactants_eV": {"rev-vdW-DF2": 0.42, "r²SCAN+rVV10": 0.45, "optB88-vdW": 0.42, "RPBE": 0.54, "range": "0.12 eV, 26% of their mean size (0.03 eV without RPBE)"}, "reaction_energy_eV": {"rev-vdW-DF2": -0.16, "r²SCAN+rVV10": -0.16, "optB88-vdW": -0.18, "RPBE": -0.04, "range": "0.14 eV, 104% of their mean size (0.02 eV without RPBE)", "signs": "agree"}, "rates": {"about": "By transition-state theory, at kT/h over the highest in free energy of the top and the two sides, with no tunnelling, diffusion or count of equivalent paths. Where two fragments meet, a constant is per site, and is to be multiplied by both coverages. The adsorbate's atoms vibrate harmonically on a rigid slab, with imaginary modes and those under 50 cm⁻¹ raised to that, which understates the entropy of what is loosely bound.", "°C": [200, 300, 400], "forward": {"rev-vdW-DF2_zero_point_change_to_the_top_eV": -0.14, "rev-vdW-DF2_prefactor_over_the_top_at_300_°C_per_s": "2.1e+12", "log10_rate_constant_per_s": {"rev-vdW-DF2": [9.4, 9.9, 10.3], "r²SCAN+rVV10": [9.0, 9.6, 10.0], "optB88-vdW": [9.4, 9.9, 10.3], "RPBE": [8.1, 8.8, 9.4], "range": [1.3, 1.1, 0.9], "range_without_RPBE": [0.4, 0.3, 0.3]}}, "backward": {"rev-vdW-DF2_zero_point_change_to_the_top_eV": -0.04, "rev-vdW-DF2_prefactor_over_the_top_at_300_°C_per_s": "8.0e+12", "log10_rate_constant_per_s": {"rev-vdW-DF2": [7.2, 8.2, 8.9], "r²SCAN+rVV10": [6.8, 7.9, 8.7], "optB88-vdW": [6.9, 8.0, 8.8], "RPBE": [7.1, 8.2, 8.9], "range": [0.4, 0.3, 0.2], "range_without_RPBE": [0.4, 0.3, 0.2]}}}, "in_rev-vdW-DF2": {"apart": {"CH3C*": "C to 1 Mo and 3 Si", "CH2C*": "C to 1 Mo and 2 Si; C to 1 Mo", "H*": "H to 1 Mo and 1 Si"}, "along_the_path": {"before": {"eV_against_the_top_on_the_structures_mesh": -0.18, "parting_C2–H5_Å": 1.19, "bonded": "C to 1 Mo and 2 Si; C to 1 Mo; H to 1 Mo"}, "top": {"eV_against_the_top_on_the_structures_mesh": 0.0, "parting_C2–H5_Å": 1.54, "bonded": "C to 1 Mo and 2 Si; C to 1 Mo; H to 1 Mo and 1 Si"}, "after": {"eV_against_the_top_on_the_structures_mesh": -0.05, "parting_C2–H5_Å": 1.94, "bonded": "C to 1 Mo and 2 Si; C to 1 Mo; H to 1 Mo and 1 Si"}}, "at_the_top": {"bonds_to_the_slab_Å": {"C1–Si(s)": [1.91, 1.91], "C1–Mo(s)": [2.25], "C2–Mo(s)": [2.51], "H5–Si(s)": [1.85], "H5–Mo(s)": [1.95]}, "own_bonds_Å": {"C1–C2": 1.42, "C2–H3": 1.1, "C2–H4": 1.1}, "bader_charge_e": -1.66, "bader_charges_e": {"C1": -1.45, "C2": -0.09, "H3": 0.06, "H4": 0.06, "H5": -0.25}, "work_function_eV": {"clean": 5.07, "with_it": 4.62}, "d_band_centre_of_the_bonded_atoms_when_clean_eV": -0.1, "largest_move_of_a_slab_atom_Å": 0.55, "wavenumbers_cm-1": "592i 218 313 387 499 528 588 926 1049 1086 1214 1290 1428 2972 3055", "structure_Å": "C1 0.00 0.00 0.55; C2 -1.03 -0.64 1.29; H3 -0.85 -1.65 1.67; H4 -1.70 -0.03 1.90; H5 -2.16 -1.20 0.40; Mo(s) -1.32 -0.47 -1.20; Si(s) 1.17 -1.04 -0.53; Si(s) -0.03 1.86 0.12; Si(s) -3.84 -1.90 0.08"}}, "run_times": ["a search for a fragment's poses with the learned potential PET-MAD (65 atoms): 197 s on 16 vCPUs (Intel Xeon).", "a search for a step's saddles with the learned potential PET-MAD (65 atoms): 719 s on 16 vCPUs (Intel Xeon).", "rev-vdW-DF2 search for a saddle and its ends in our DFT code, with the learned potential PET-MAD choosing the steps (65 atoms): 185 s on 16 vCPUs (Intel Xeon).", "rev-vdW-DF2 relaxation of a slab in our DFT code (60 atoms): 35 s on 16 vCPUs (Intel Xeon).", "rev-vdW-DF2 single point on a slab in our DFT code, with a search for lower electronic states, 3 runs (60 to 65 atoms): 17 to 276 s each on 16 vCPUs (AMD EPYC, Intel Xeon).", "r²SCAN+rVV10 single point on a slab in our DFT code, with a search for lower electronic states, 2 runs (60 to 65 atoms): 61 to 78 s each on 16 vCPUs (AMD EPYC).", "optB88-vdW single point on a slab in our DFT code, with a search for lower electronic states, 2 runs (60 to 65 atoms): 25 to 101 s each on 16 vCPUs (AMD EPYC, Intel Xeon).", "RPBE single point on a slab in our DFT code, with a search for lower electronic states, 2 runs (60 to 65 atoms): 17 to 34 s each on 16 vCPUs (AMD EPYC, Intel Xeon).", "searches for saddles and their ends with a learned potential, and not DFT (65 atoms): 17 s on one shared H100.", "rev-vdW-DF2 force constants of an adsorbate by finite differences in our DFT code (65 atoms): 192 s on 16 vCPUs (AMD EPYC)."]}